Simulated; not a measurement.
{"formula": "SrAuZn", "space_group": "Pnma", "property": "electric field gradients and quadrupole couplings", "method": {"name": "r²SCAN", "program": "dft", "known_error": "These runs use's own PAW data, which differ from the ground state's."}, "notes": ["The gradients are for atoms at rest. Vzz is the tensor's principal value of largest size. A coupling is the size of eQVzz/h, for the isotope's tabulated quadrupole moment Q (Stone, IAEA, INDC(NDS)-0833, 2021).", "Spin–orbit coupling is left out, which can move the gradients at and beside Au. In our tests it moved some heavy elements' by next to nothing, and Bi's in Bi₂Se₃ by over half."], "caution": "Some of these results are doubtful; see the notes after them.", "values": {"sites": {"Sr": {"Vzz_1e21_V_per_m2": 1.09, "asymmetry": 0.52, "isotope": "87Sr", "quadrupole_coupling_size_MHz": 8.05, "highest_NQR_line_MHz": 1.31}, "Au": {"Vzz_1e21_V_per_m2": 13.0, "asymmetry": 0.11, "Vzz_axis": "at 79° to its shortest bond (to Zn)", "isotope": "197Au", "quadrupole_coupling_size_MHz": 171, "highest_NQR_line_MHz": 85.8}, "Zn": {"Vzz_1e21_V_per_m2": 2.96, "asymmetry": 0.13, "isotope": "67Zn", "quadrupole_coupling_size_MHz": 8.75, "highest_NQR_line_MHz": 2.61}}}, "structure": {"cell": {"a": 7.72, "b": 4.633, "c": 7.941}, "sites": [["Sr", "4c", 0.0043, 0.25, 0.2025], ["Au", "4c", 0.2985, 0.25, 0.9102], ["Zn", "4c", 0.181, 0.25, 0.581]], "relaxed_in": "r²SCAN", "starting_structure": "a calculated one from the Alexandria database"}, "ground_state": {"method": "r²SCAN", "program": "dft", "energy_above_hull_meV_per_atom": 11, "magnetic_order": "none"}, "notes_on_the_results": {"notes": ["Among the atoms of Au, Vzz lies along 2 different directions.", "By Löwdin's projections in the DFT code, Au's d orbitals hold 9.72 electrons, and dxy + dx²−y² − (dxz + dyz)/2 − dz² is 0.00, with z along the axis of Vzz. These counts move charge from anions to cations, so they compare only between sites with like neighbours, and to about 0.03 electron. A positive imbalance makes Vzz more positive, but uneven p orbitals, which aren't counted, often outweigh it.", "The gradient at Au is less sure than the known error says. Those of linear gold(I) were 11 to 38% too small, and those of square-planar gold(III) up to 1.9 mm/s off, most of all where the measured one is near zero.", "At Sr and Zn, a coarser mesh of k-points may change the gradient by up to a quarter, or by 0.04 × 10²¹ V/m² where it is small.", "The remaining notes are on the crystal's structure and ground state.", "The crystal lies 11 meV per atom above another structure of this formula, one from Alexandria in space group P-6m2."]}, "run_times": {"this_property": ["r²SCAN single point with electric field gradients (12 atoms, 648 k-points): 2.0 min on 4 vCPUs (Intel Xeon).", "r²SCAN single point with electric field gradients on a coarser k-mesh as a check (12 atoms, 320 k-points): 69 s on 4 vCPUs (Intel Xeon).", "r²SCAN single point (12 atoms, 320 k-points): 12 s on 16 vCPUs (AMD EPYC).", "Together these used 16 vCPU-minutes."]}}